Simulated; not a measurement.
{"title": "Electromigration: the electrons' wind on Si as it jumps into a vacancy of NiSi2", "method": "Plane-wave PAW DFT, at 570 eV with a Fermi–Dirac smearing of 0.1 eV and no spin–orbit coupling, in a cell of 81 sites at the cold lattice. r²SCAN relaxed this named jump's ends, from shaken starts, and its path, by a nudged elastic band of five images that also tried three routes to the side, and searched its start and top for lower electronic states. Other routes through the crystal weren't searched here. On a spline through that band, and with no further relaxation, 9 images (half of them by symmetry) gave self-consistent Hamiltonians on 5×5×5 k-points, which the program projected on s, p and d orbitals on 2×2×2. The highest energy is that of a parabola through the top three. The wind is from our own script, and not from that program. It sets each Hamiltonian into the infinite crystal, solves for the scattered waves at the Fermi level (broadened by 0.06 eV) to all orders, fills them as a current would with one relaxation time for all, and sums their work on the atom and its yielding neighbours. Between images it interpolates the Hamiltonians by a cubic, and takes more points of that wherever the force peaks. PBEsol, RPBE and LAK take the same path, scaled to each one's own volume of the crystal, and start from the same spin state. This is a jump in the bulk, whereas atoms in a thin line mostly move along its boundaries and faces. LAK's energies aren't given.", "our tests": "From cells of 64 sites to ones of 108 or 125, r²SCAN's K changed by 1 to 11% for the own atoms of Al, Cu and Mo, by 9 µΩ·cm (over half of a value near zero) for Rh's, and by 40% for Ni in NiAl. From about 100 sites to twice as many, it changed by 7% for that jump and by 4% for one of Al in CuAl2. Twice as many images changed it by 2% or less for Mn in Cu and Nb in Al3Nb, by 3 and 12 µΩ·cm (17% and nearly all, of values near zero) for Ir in IrAl and Rh in RhSi, and by 6 to 48% for Co in Cu, Rh, Ir, W and Co2Si, whose electronic state seems to switch on the way. A band of 11 images changed it by at most 5% in five crooked jumps, and twice the broadening raised Mo's by 11%. On unrelaxed jumps in PBEsol, a rough second route through the program's own linear response gave the force at the top within about 15% in Cu and Al and 35% in Mo. The single relaxation time is untested, and matters most where electrons and holes nearly cancel.", "lab check": "This method missed its lab check. Against 14 firmly measured effective charges times resistivities, nearly all in noble or simple metals, the main method had the wrong sign in 1 (sodium, whose cold cell distorted), and erred by a factor of 1.7 on average, with a wrong sign counted as tenfold. Against 14 less certain ones it had the wrong sign in 4, and the factor was 3.3. In transition metals its sign was wrong in 3 of 4. Most measurements include the direct force, and laboratories differ severalfold. We found none for Ru, Mo, Rh, Ir, W or a compound.", "host": {"formula": "NiSi2", "structure": "fluorite", "space group": "Fm-3m (225)", "a, b and c in r²SCAN, Å": [5.386, 5.386, 5.386], "note": "By our own energies silicon separates from this compound before it reaches its exact composition. Even beside silicon, Ni would occupy more than 2% of the Si sites at 400 °C in r²SCAN and RPBE, though not in PBEsol, so the real crystal may never be dilute in its defects."}, "jump": {"sites": "from the Si site to another", "length, Å": 2.69, "in units of a, b and c": [0.0, 0.0, 0.5], "its path, in r²SCAN": "With its copies this jump leads through the whole crystal."}, "result": {"about": "K is the current's work over the whole jump, divided by the jump's length, the charge e and the current density. It's negative where the atom is pushed along the electrons' flow, towards the anode, and K over the metal's resistivity is the wind's part of this jump's effective charge Z*. The field's direct force isn't in it. An element's measured Z* combines all the jumps that carry it through the crystal, and a solute's also has the flow of vacancies around it.", "the wind's coefficient K, in µΩ·cm, for a current along the jump": {"r²SCAN": -64, "PBEsol": -62, "RPBE": -74, "LAK": -68}, "K with the Fermi level 0.05 eV lower and higher, in r²SCAN": [-65, -62], "direction": "As calculated, with the current along the jump, the wind pushes it along the electrons' flow in each method, and their range is 18% of their mean. K's real sign may be the opposite, since this method often had the wrong sign against the few, uncertain measurements in transition metals.", "the size of its mean force at 10 MA/cm², in r²SCAN, eV/µm": 0.064, "the highest energy over the start, with no current, eV": {"r²SCAN": 1.36, "PBEsol": 1.23, "RPBE": 1.19}, "rates": {"about": "The common logarithm of (kT/h) exp(−E/kT), per second, for this jump once the vacancy is there, with the highest energy as E. The prefactor is assumed, so it may be a power of ten or two off. In our tests, larger cells changed such barriers by up to 7%, or by up to about 2.5 powers of ten at 105 °C.", "105 °C": {"r²SCAN": -5.2, "PBEsol": -3.5, "RPBE": -3.0}, "400 °C": {"r²SCAN": 3.0, "PBEsol": 3.9, "RPBE": 4.2}}}, "along the path, in r²SCAN": {"the atom's progress along the jump at each image, Å": [0.1, 0.35, 0.65, 1.0, 1.35, 1.7, 2.04, 2.35, 2.59], "energy at each image, eV": [0.0, 0.15, 0.62, 1.16, 1.36, 1.16, 0.62, 0.15, 0.0], "K in each stretch between images, µΩ·cm": [-61, -48, -65, -96, -96, -65, -48, -61], "its nearest atoms in r²SCAN, Å": {"at the start": ["2 Ni at 2.31", "2 Ni at 2.39", "4 Si at 2.68", "1 Si at 2.76"], "at the top": ["2 Ni at 2.13"]}, "the whole defect's resistivity, µΩ·cm per at.%": {"by our script, with Ziman's formula, along the jump": {"at the start": 13.9, "at the middle image": 15.0}, "at the start, as a mean over directions": {"by that formula": 13.9, "by the program's own solver, in r²SCAN": 15.5}}}, "series": ["The electrons' wind on the host atoms in conductors for wiring"], "structures, in r²SCAN": {"crystal": {"primitive vectors, Å": [[0.0, 2.6932, 2.6932], [2.6932, 0.0, 2.6932], [2.6932, 2.6932, 0.0]], "atoms, Å": ["Ni 0 0 0", "Si 1.3466 1.3466 1.3466", "Si 4.0397 4.0397 4.0397"], "supercell, in primitive vectors": [[3, 0, 0], [0, 3, 0], [0, 0, 3]]}, "the jump's two sites, Å": [[1.3466, 1.3466, 1.3466], [1.3466, 1.3466, 4.0397]], "the atom and its nearest at the start, from its first site": ["Si 0.002 0.001 0.101", "Ni -1.395 1.395 1.297", "Ni 1.396 -1.395 1.298", "Ni 1.349 1.347 -1.345", "Ni -1.347 -1.347 -1.346", "Si -0.003 2.678 0.014", "Si 2.681 -0.005 0.015", "Si -2.679 0.002 0.014", "Si 0.004 -2.681 0.016", "Si 0.001 -0.001 -2.66", "Si 2.591 0.003 2.692", "Si 0 -2.588 2.692", "Si 0.001 2.594 2.692", "Si -2.592 0.001 2.691", "Si 2.689 2.689 0.004", "Si -2.688 -2.687 0.004", "Si 2.703 -2.7 -0.008", "Si -2.701 2.703 -0.009"], "the atom and its nearest at the top, from its first site": ["Si -0.246 -0.251 1.343", "Ni 1.519 -1.446 1.347", "Ni -1.446 1.513 1.346", "Si 0.033 -2.673 2.67", "Si 0.034 -2.678 0.022", "Si -2.679 0.031 0.022", "Si -2.679 0.035 2.671", "Ni -1.369 -1.369 -1.27", "Ni -1.37 -1.368 3.963", "Si 2.657 -0.004 -0.019", "Si -0.003 2.654 -0.018", "Si 2.658 -0.001 2.713", "Si -0.002 2.658 2.712", "Ni 1.393 1.393 -1.381", "Ni 1.393 1.393 4.076", "Si -2.702 -2.699 0.029", "Si -2.701 -2.703 2.664", "Si -0.002 -0.003 -2.574", "Si -0.004 -0.002 5.267", "Ni -1.334 -4.063 1.346", "Ni -4.064 -1.333 1.346"]}, "run_times": ["r²SCAN relaxation of the perfect crystal (3 atoms): 9 s on 8 vCPUs (AMD EPYC).", "r²SCAN relaxations and nudged elastic band in the DFT code (80 atoms): 1,336 s on 16 vCPUs (AMD EPYC).", "r²SCAN single points along a jump, with their models in local orbitals, in the DFT code (80 atoms): 2,019 s on 16 vCPUs (Intel Xeon Platinum 8488C).", "PBEsol stresses of the perfect crystal, for its volume, in the DFT code (3 atoms): 7 s on 8 vCPUs (AMD EPYC).", "PBEsol single points along a jump, with their models in local orbitals, in the DFT code (80 atoms): 1,766 s on 16 vCPUs (Intel Xeon).", "RPBE stresses of the perfect crystal, for its volume, in the DFT code (3 atoms): 7 s on 8 vCPUs (AMD EPYC).", "RPBE single points along a jump, with their models in local orbitals, in the DFT code (80 atoms): 998 s on 16 vCPUs (Intel Xeon 6975P-C).", "LAK stresses of the perfect crystal, for its volume, in the DFT code (3 atoms): 10 s on 8 vCPUs (AMD EPYC).", "LAK single points along a jump, with their models in local orbitals, in the DFT code (80 atoms): 895 s on 16 vCPUs (AMD EPYC).", "r²SCAN residual resistivity in the DFT code (80 atoms): 111 s on 16 vCPUs (AMD EPYC)."]}